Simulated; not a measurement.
{"formula": "In5ICl4", "space_group": "C2/m", "property": "effective masses", "method": {"name": "r²SCAN+rVV10 without spin–orbit coupling or phonons, as the bare bands' conductivity masses, averaged over each edge's carriers at 300 K", "program": "The DFT code and BoltzTraP2 26.3.1", "known_error": "In our tests against HSE06 with spin–orbit coupling, r²SCAN's mean masses were 8% off for the electrons of 12 semiconductors and 13% off for the holes of nine, which were mostly too light."}, "notes": ["A carrier's mass is the harmonic mean over directions.", "The distance to the next band is the least at one k-point, among the states within 0.1 eV of the edge.", "Spin–orbit coupling on its heavy atoms can change the masses markedly.", "Coordinates of k are in the reciprocal axes of the conventional cell."], "caution": "The crystal's structure or ground state is in some doubt; see the notes after the results.", "structure": {"cell": {"a": 13.623, "b": 4.485, "c": 11.074, "beta": 115.56}, "sites": [["In", "2a", 0, 0, 0], ["In", "4i", 0.199, 0, 0.8538], ["In", "4i", 0.351, 0, 0.5771], ["I", "2c", 0, 0, 0.5], ["Cl", "4i", 0.222, 0, 0.2512], ["Cl", "4i", 0.4688, 0, 0.1753]], "relaxed_in": "r²SCAN+rVV10", "starting_structure": "a calculated one from the Alexandria database"}, "values": {"electron_mass_mₑ": 0.36, "electron_masses_by_direction_mₑ": {"at 8° from a": 0.23, "along b": 0.41, "at 8° from the normal to the ab plane": 0.64}, "electron_density_of_states_mass_mₑ": 0.57, "effective_density_of_conduction_states_at_300_K_per_cm3": 1.1e+19, "conduction_bottom_at": "zone-boundary point k = (0, 0, 0.5)", "distance_to_the_next_conduction_band_eV": 0.69, "hole_mass_mₑ": 0.34, "hole_masses_by_direction_mₑ": {"at 8° from a": 0.23, "along b": 0.24, "at 8° from the normal to the ab plane": 4.2}, "hole_density_of_states_mass_mₑ": 0.53, "effective_density_of_valence_states_at_300_K_per_cm3": 9.7e+18, "valence_top_at": "zone-boundary point k = (0, 0, 0.5)", "distance_to_the_next_valence_band_eV": 1.05}, "ground_state": {"method": "r²SCAN+rVV10", "program": "dft", "energy_above_hull_meV_per_atom": 58, "magnetic_order": "none"}, "notes_on_the_results": {"notes": ["The remaining notes are on the crystal's structure and ground state.", "The crystal's relaxation moved far from the starting structure.", "At its size, the gap in r²SCAN+rVV10 is typically 20 to 40% too narrow, by our tests, and can be under half the real one."]}, "run_times": {"this_property": ["r²SCAN+rVV10 single point with band energies, 6 runs (10 atoms, 30 k-points): from 8 s (bands at 320 k-points) to 22 s (bands at 263 k-points) on 16 vCPUs, summing to 83 s.", "BoltzTraP2, band interpolation and Boltzmann transport (10 atoms, 3 bands, 698 irreducible k-points): 23 s on 4 vCPUs (Intel Xeon).", "Together these used 24 vCPU-minutes."]}}